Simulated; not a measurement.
{"formula": "LaY7O12", "space_group": "C2/c", "property": "point defect", "of": {"defect": "O vacancy", "site": ["O", "8f", 0.1278, 0.3584, 0.0296]}, "method": {"name": "DD-RSH-CAM supercell at one k-point, with the atoms held where r²SCAN left them after a search in PBEsol, and corrected for its size", "program": "VASP 6.6.1, with our DFT code for the band gap and the permittivities, and pydefect 0.10.1 for the correction", "known_error": "Seven anion vacancies' levels were 0.2 eV from measured ones on average."}, "notes": ["Each charge's spin was chosen in PBEsol, at a k-point that splits degenerate levels, so a higher one may be the true one.", "In our tests on nine oxides of Zn, Cd or main-group metals, DD-RSH-CAM's gap was always wider than the measured one, by 0.7 eV on average. So this gap may be too wide, and levels may lie nearer one edge or both than is given.", "The remaining notes are on the crystal's structure and ground state.", "The gap in r²SCAN is typically 20 to 30% too narrow, by our tests."], "caution": "Some of these results are doubtful; see the notes after them.", "structure": {"cell": {"a": 15.083, "b": 10.706, "c": 10.697, "beta": 134.75}, "sites": [["La", "4a", 0, 0, 0], ["Y", "4b", 0, 0.5, 0], ["Y", "4e", 0, 0.2235, 0.25], ["Y", "4e", 0, 0.7151, 0.25], ["Y", "8f", 0.2194, 0.2513, 0.721], ["Y", "8f", 0.2463, 0.4982, 0.5269], ["O", "8f", 0.0967, 0.3718, 0.4577], ["O", "8f", 0.1067, 0.1333, 0.7555], ["O", "8f", 0.1278, 0.3584, 0.0296], ["O", "8f", 0.1333, 0.1453, 0.2381], ["O", "8f", 0.1407, 0.404, 0.7699], ["O", "8f", 0.1463, 0.107, 0.5146]], "relaxed_in": "r²SCAN", "starting_structure": "an ordered model of a disordered alloy, made by putting other elements into a structure from the Materials Project or the Crystallography Open Database and relaxing it with the learned potential PET-OMat"}, "values": {"host_band_gap_eV": 6.92, "stable_charges": [2, 1, 0, -1, -2], "transition_levels": [{"charges": "+2/+1", "above_valence_band_eV": 4.03, "below_conduction_band_eV": 2.89}, {"charges": "+1/0", "above_valence_band_eV": 5.12, "below_conduction_band_eV": 1.8}, {"charges": "0/-1", "above_valence_band_eV": 6.14, "below_conduction_band_eV": 0.79}, {"charges": "-1/-2", "above_valence_band_eV": 6.46, "below_conduction_band_eV": 0.46}]}, "ground_state": {"method": "r²SCAN", "program": "our DFT code", "energy_above_hull_meV_per_atom": 13, "magnetic_order": "none"}, "notes_on_the_results": {"notes": ["Charges from +2 to −2 were calculated, in a supercell of 80 atoms whose images lie 10.7 Å apart. There, at one mean-value k-point, away from Γ, VASP relaxed 13 defect structures with PBEsol, and then, with r²SCAN, the best at each charge that the defect held. A relaxation stops, often at its first step in the second functional, once it is predicted to gain under 4 meV more in the first or 8 meV in the second, and that gain is counted. One that runs out of steps may have up to 50 meV left. The size correction (after Kumagai and Oba) uses a static permittivity of 13.7 to 13.8 by axis. Of three sites it is on the one that is lowest at a charge of +2, by 0.07 and 0.09 eV in PBEsol. Its other charges were started only there, and on another site its levels may differ. Of the six sites that O has, only three were calculated.", "VASP then ran DD-RSH-CAM on five of the defect's structures and on the perfect cell, with the atoms held. Those are the states that were stable in r²SCAN or might become so, and the hybrid hasn't tested any other charge. The valence-band top is the perfect cell's highest level, moved by r²SCAN's step from its k-point to the true top, and the gap of 6.9 eV is DD-RSH-CAM's by our DFT code. DD-RSH-CAM's share of exact exchange falls from 100% at short range to 26% at long range, which is the inverse of the crystal's electronic permittivity, and is half way between at 0.3 Å.", "As the Fermi level rises through the gap, the defect's charge goes from +2 to +1, then 0, then −1, then −2. (+2/+1) lies 4.03 eV above the valence-band top and 2.89 eV below the conduction-band bottom. (+1/0) lies 5.12 eV above the valence-band top and 1.80 eV below the conduction-band bottom. (0/−1) lies 6.14 eV above the valence-band top and 0.79 eV below the conduction-band bottom. (−1/−2) lies 6.46 eV above the valence-band top and 0.46 eV below the conduction-band bottom.", "Counting from the valence-band top, the study from r²SCAN's energies, in HSE06's gap of 5.6 eV, has (+2/+1) at 3.03 eV; (+1/0) at 4.13 eV; (0/−1) at 5.10 eV; (−1/−2) at 5.34 eV. That puts (+2/+1) 2.53 eV, (+1/0) 1.44 eV, (0/−1) 0.47 eV and (−1/−2) 0.23 eV below HSE06's conduction-band bottom.", "At a charge of +2, its 4 nearest Y (at first 2.27 to 2.37 Å away) move about 0.25 Å outwards. At a charge of +1, with one unpaired electron and 74% of the atoms' spin on four Y, its 4 nearest Y (at first 2.27 to 2.37 Å away) move about 0.15 Å outwards. At a charge of 0, its 4 nearest Y (at first 2.27 to 2.37 Å away) move about 0.05 Å outwards. At a charge of −1, with one unpaired electron and 70% of the atoms' spin on one La and three Y, its 4 nearest Y (at first 2.27 to 2.37 Å away) move by up to 0.2 Å outwards. At a charge of −2, with two unpaired electrons and 74% of the atoms' spin on six Y and two La, its 4 nearest Y (at first 2.27 to 2.37 Å away) move about 0.05 Å outwards.", "Much of the conduction-band bottom lies on La, whose 4f levels r²SCAN misplaces, so the defect's levels are less sure than usual."]}, "run_times": {"this_property": ["Our DFT code, r²SCAN DFPT permittivity and Born charges with their ground state (40 atoms, 24 k-points, further k-points of its own for the field's response): 39 s on 16 vCPUs (AMD EPYC).", "Our DFT code, RPA@r²SCAN dielectric matrix at one q-point with its ground state (40 atoms, 1 k-point, 2,559 empty bands, 100 eV screening cutoff): 77 s on 16 vCPUs (AMD EPYC).", "Our DFT code, DD-RSH-CAM single point (40 atoms, 2×2×2 k-mesh): 3.0 min on 16 vCPUs (AMD EPYC).", "Our DFT code, DD-RSH-CAM's screened stand-in single point with band energies (40 atoms, 2×2×2 k-mesh, bands at 3 k-points): 4.9 min on 16 vCPUs (AMD EPYC).", "Our DFT code, r²SCAN single point (40 atoms, 24 k-points): 9 s on 16 vCPUs (AMD EPYC).", "Our DFT code, HSE06 single point with band energies (40 atoms, 2×2×2 k-mesh, bands at 3 k-points): 4.6 min on 16 vCPUs (AMD EPYC).", "Our DFT code, r²SCAN single point with band energies (40 atoms, 32 k-points, bands at 4 k-points): 17 s on 16 vCPUs (AMD EPYC).", "Our DFT code, r²SCAN DFPT Γ-point phonons, permittivity and Born charges with their ground state (40 atoms, 24 k-points, further k-points of its own for the field's response): 3.0 min on 16 vCPUs (AMD EPYC).", "pydefect, finite-size charge corrections, 19 runs: 2 to 4 s each on 4 vCPUs, summing to 45 s.", "Its runs, timed or not, include those on the perfect crystal, and the semilocal search for the defect's structures."]}}